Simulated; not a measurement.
{"formula": "InPO4·H2O", "space_group": "P-1", "property": "Seebeck coefficient against doping and temperature", "of": {"carriers": "electrons"}, "method": {"name": "Boltzmann equation at a constant relaxation time, on HSE06's bands with spin–orbit coupling, as our own script fitted them to its levels and r²SCAN's", "program": "The DFT code and BoltzTraP2 26.3.1", "known_error": "In our only tests with gaps over 1 eV in r²SCAN, on three oxides and TiCoSb, whose gaps reach 2.2 eV, it fell short of all 14 measured coefficients, typically by a third."}, "notes": ["BoltzTraP2 interpolated the bands from 336 k-points that symmetry leaves distinct, and misses further points near the edges by about 1 meV.", "Each mass is that of one parabolic band with as many electrons and the same conductivity or Seebeck coefficient.", "The values without an axis are for grains of all orientations side by side. In so low a symmetry the axes are the conductivity's principal ones, which are found anew at each doping and temperature.", "While one sign of carrier conducts, the coefficient depends on how the relaxation time changes with energy, and not on its length. The second set of values has scattering in proportion to the density of states, which in doped crystals missed measurements by more, nearly always falling short, and sometimes had the wrong sign.", "The highest power factor is sought among the dopings of 10¹⁷ to 10²¹ per cm³ that give the coefficient the carriers' own sign, and leave the Fermi level within 0.5 eV of the gap.", "Doping only moves the Fermi level in the static crystal's bands, which is crude at 10²¹ per cm³. Phonon drag and polarons are left out, and whether the crystal can be so doped or so heated isn't calculated.", "The remaining notes are on the crystal's structure and ground state.", "The gap in r²SCAN is typically 20 to 30% too narrow, by our tests."], "caution": "Some of these results are doubtful; see the notes after them.", "values": {"net_doping_per_cm3": [1e+18, 1e+19, 1e+20, 1e+21], "seebeck_coefficient_microvolt_per_K": {"300 K": [-394, -204, -64, null], "600 K": [-485, -290, -118, null], "900 K": [-538, -342, -159, null]}, "seebeck_coefficient_with_scattering_by_density_of_states_microvolt_per_K": {"300 K": [-345, -162, -41, null], "600 K": [-436, -242, -82, null], "900 K": [-488, -292, -116, null]}, "seebeck_coefficient_by_axis_microvolt_per_K": {"best conducting": {"300 K": [-394, -204, -64, null], "600 K": [-485, -290, -118, null], "900 K": [-539, -342, -160, null]}, "second": {"300 K": [-394, -204, -64, null], "600 K": [-484, -289, -117, null], "900 K": [-538, -341, -158, null]}, "third": {"300 K": [-394, -205, -64, null], "600 K": [-485, -290, -118, null], "900 K": [-538, -342, -159, null]}}, "conductivity_over_relaxation_time_1e18_per_ohm_m_s": {"300 K": [0.06, 0.6, 5.7, null], "600 K": [0.058, 0.58, 5.6, null], "900 K": [0.056, 0.56, 5.5, null]}, "conductivity_over_relaxation_time_by_axis_1e18_per_ohm_m_s": {"best conducting": {"300 K": [0.066, 0.66, 6.3, null], "600 K": [0.064, 0.64, 6.2, null], "900 K": [0.063, 0.63, 6.1, null]}, "second": {"300 K": [0.058, 0.58, 5.5, null], "600 K": [0.057, 0.56, 5.4, null], "900 K": [0.055, 0.55, 5.3, null]}, "third": {"300 K": [0.055, 0.55, 5.2, null], "600 K": [0.053, 0.53, 5.1, null], "900 K": [0.052, 0.52, 5.0, null]}}, "fermi_level_above_the_conduction_band_bottom_eV": {"300 K": [-0.05, 0.02, 0.16, null], "600 K": [-0.16, -0.04, 0.15, null], "900 K": [-0.29, -0.11, 0.12, null]}, "conductivity_mass_in_electron_masses": {"300 K": [0.47, 0.47, 0.5, null], "600 K": [0.48, 0.49, 0.5, null], "900 K": [0.5, 0.5, 0.52, null]}, "seebeck_mass_in_electron_masses": {"300 K": [0.46, 0.46, 0.47, null], "600 K": [0.47, 0.47, 0.47, null], "900 K": [0.47, 0.47, 0.48, null]}, "highest_power_factor_over_relaxation_time_1e10_W_per_m_K2_s": {"300 K": 2.8, "600 K": 7.8, "900 K": 14}, "doping_at_that_power_factor_per_cm3": {"300 K": 3e+19, "600 K": 8e+19, "900 K": 1e+20}, "seebeck_coefficient_at_that_power_factor_microvolt_per_K": {"300 K": -130, "600 K": -135, "900 K": -136}, "gap_of_these_bands_eV": 5.53}, "structure": {"cell": {"a": 5.453, "b": 5.531, "c": 6.563, "alpha": 97.44, "beta": 94.6, "gamma": 107.34}, "sites": [["In", "2i", 0.1404, 0.232, 0.2204], ["H", "2i", 0.4072, 0.8532, 0.2537], ["H", "2i", 0.4161, 0.8735, 0.7868], ["P", "2i", 0.2316, 0.3762, 0.7447], ["O", "2i", 0.0839, 0.271, 0.5307], ["O", "2i", 0.1392, 0.1604, 0.8816], ["O", "2i", 0.1714, 0.618, 0.8413], ["O", "2i", 0.4232, 0.0365, 0.2651], ["O", "2i", 0.4733, 0.5645, 0.2507]], "relaxed_in": "r²SCAN", "starting_structure": "a measured one from the Crystallography Open Database"}, "ground_state": {"method": "r²SCAN", "program": "dft", "energy_above_hull_meV_per_atom": 0, "magnetic_order": "none"}, "notes_on_the_results": {"notes": ["The bands are r²SCAN's, corrected by a fit to HSE06's own levels at 45 k-points. Near the edges the fit misses a point that is left out of it by about 3 meV, on average.", "The bands have a gap of 5.53 eV, against a gap of 4.36 eV in r²SCAN with spin–orbit coupling.", "Within 0.3 eV of their bottom, the conduction bands have minima at Γ (one valley).", "A null Seebeck coefficient at one doping is where the Fermi level would lie over 0.5 eV beyond the gap, which wasn't calculated."]}, "run_times": {"this_property": ["r²SCAN+SOC single point with band energies, 5 runs (18 atoms, 60 k-points): from 16 s (bands at 14 k-points) to 43 s (bands at 110 k-points) on 16 vCPUs (Intel Xeon), summing to 2.5 min.", "Gaussian-process model of a hybrid's correction to the bands, 3 runs: 2 s each on 4 vCPUs (AMD EPYC), summing to 6 s.", "HSE06+SOC single point with band energies, 2 runs (18 atoms, 3×3×3 k-mesh, light settings): 98 s (bands at 18 k-points) and 98 s (bands at 13 k-points) on 16 vCPUs (Intel Xeon).", "BoltzTraP2, band interpolation and Boltzmann transport (18 atoms, 8 bands, 336 irreducible k-points): 6 s on 4 vCPUs (AMD EPYC).", "BoltzTraP2, band interpolation and search for valleys (18 atoms, 8 bands, 336 irreducible k-points): 4 s on 4 vCPUs (AMD EPYC).", "Together these used 93 vCPU-minutes."]}}